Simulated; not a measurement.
{"formula": "In3GaO6", "space_group": "Cmc2_1", "property": "Seebeck coefficient against doping and temperature", "of": {"carriers": "electrons"}, "method": {"name": "Boltzmann equation at a constant relaxation time, on r²SCAN's bands with spin–orbit coupling", "program": "The DFT code and BoltzTraP2 26.3.1", "known_error": "In our only tests with gaps over 1 eV in r²SCAN, on three oxides and TiCoSb, whose gaps reach 2.2 eV, it fell short of all 14 measured coefficients, typically by a third."}, "notes": ["BoltzTraP2 interpolated the bands from 146 k-points that symmetry leaves distinct, and misses further points near the edges by about 1 meV.", "Each mass is that of one parabolic band with as many electrons and the same conductivity or Seebeck coefficient.", "The values without an axis are for grains of all orientations side by side.", "While one sign of carrier conducts, the coefficient depends on how the relaxation time changes with energy, and not on its length. The second set of values has scattering in proportion to the density of states, which in doped crystals missed measurements by more, nearly always falling short, and sometimes had the wrong sign.", "The highest power factor is sought among the dopings of 10¹⁷ to 10²¹ per cm³ that give the coefficient the carriers' own sign, and leave the Fermi level within 0.5 eV of the gap.", "Doping only moves the Fermi level in the static crystal's bands, which is crude at 10²¹ per cm³. Phonon drag and polarons are left out, and whether the crystal can be so doped or so heated isn't calculated.", "The remaining notes are on the crystal's structure and ground state.", "The gap of an oxide of Zn, Cd, In or tetravalent Sn in r²SCAN is often half the real one."], "caution": "Some of these results are doubtful; see the notes after them.", "structure": {"cell": {"a": 8.538, "b": 10.866, "c": 5.226}, "sites": [["In", "4a", 0, 0.1008, 0], ["In", "8b", 0.1937, 0.3929, 0.0565], ["Ga", "4a", 0, 0.3061, 0.5945], ["O", "4a", 0, 0.2938, 0.2469], ["O", "4a", 0, 0.4512, 0.7831], ["O", "8b", 0.1588, 0.2278, 0.7785], ["O", "8b", 0.1634, 0.0256, 0.2713]], "relaxed_in": "r²SCAN", "starting_structure": "a calculated one from the Alexandria database"}, "values": {"net_doping_per_cm3": [1e+18, 1e+19, 1e+20, 1e+21], "seebeck_coefficient_microvolt_per_K": {"300 K": [-286, -116, -30, null], "600 K": [-376, -189, -59, null], "900 K": [-431, -239, -87, null]}, "seebeck_coefficient_with_scattering_by_density_of_states_microvolt_per_K": {"300 K": [-238, -80, -14, null], "600 K": [-325, -143, -30, null], "900 K": [-376, -187, -47, null]}, "seebeck_coefficient_by_axis_microvolt_per_K": {"a": {"300 K": [-286, -116, -30, null], "600 K": [-376, -189, -59, null], "900 K": [-431, -239, -87, null]}, "b": {"300 K": [-286, -115, -30, null], "600 K": [-376, -189, -59, null], "900 K": [-430, -238, -87, null]}, "c": {"300 K": [-286, -116, -30, null], "600 K": [-376, -189, -60, null], "900 K": [-431, -239, -87, null]}}, "conductivity_over_relaxation_time_1e18_per_ohm_m_s": {"300 K": [0.14, 1.3, 11, null], "600 K": [0.13, 1.3, 11, null], "900 K": [0.13, 1.2, 11, null]}, "conductivity_over_relaxation_time_by_axis_1e18_per_ohm_m_s": {"a": {"300 K": [0.14, 1.4, 12, null], "600 K": [0.13, 1.3, 11, null], "900 K": [0.13, 1.3, 11, null]}, "b": {"300 K": [0.13, 1.3, 11, null], "600 K": [0.13, 1.2, 11, null], "900 K": [0.12, 1.2, 10, null]}, "c": {"300 K": [0.14, 1.4, 12, null], "600 K": [0.13, 1.3, 11, null], "900 K": [0.13, 1.3, 11, null]}}, "undoped_seebeck_coefficient_microvolt_per_K": {"900 K": -602}, "undoped_seebeck_coefficient_with_scattering_by_density_of_states_microvolt_per_K": {"900 K": -698}, "undoped_seebeck_coefficient_by_axis_microvolt_per_K": {"a": {"900 K": -741}, "b": {"900 K": -746}, "c": {"900 K": -381}}, "undoped_conductivity_over_relaxation_time_1e18_per_ohm_m_s": {"900 K": 0.0032}, "undoped_conductivity_over_relaxation_time_by_axis_1e18_per_ohm_m_s": {"a": {"900 K": 0.003}, "b": {"900 K": 0.0028}, "c": {"900 K": 0.0037}}, "undoped_carriers_of_each_sign_per_cm3": {"900 K": 2.3e+16}, "fermi_level_above_the_conduction_band_bottom_eV": {"300 K": [-0.02, 0.08, 0.35, null], "600 K": [-0.09, 0.05, 0.35, null], "900 K": [-0.19, 0.0, 0.33, null]}, "conductivity_mass_in_electron_masses": {"300 K": [0.2, 0.21, 0.25, null], "600 K": [0.21, 0.22, 0.25, null], "900 K": [0.22, 0.23, 0.26, null]}, "seebeck_mass_in_electron_masses": {"300 K": [0.2, 0.2, 0.22, null], "600 K": [0.2, 0.2, 0.22, null], "900 K": [0.2, 0.21, 0.22, null]}, "highest_power_factor_over_relaxation_time_1e10_W_per_m_K2_s": {"300 K": 1.8, "600 K": 5.0, "900 K": 9.0}, "doping_at_that_power_factor_per_cm3": {"300 K": 7e+18, "600 K": 2e+19, "900 K": 4e+19}, "seebeck_coefficient_at_that_power_factor_microvolt_per_K": {"300 K": -135, "600 K": -133, "900 K": -133}, "gap_of_these_bands_eV": 1.32}, "ground_state": {"method": "r²SCAN", "program": "dft", "energy_above_hull_meV_per_atom": 83, "magnetic_order": "none"}, "notes_on_the_results": {"notes": ["The bands have a gap of 1.32 eV, against a gap of 1.31 eV without spin–orbit coupling.", "Within 0.3 eV of their bottom, the conduction bands have minima at Γ (one valley).", "The undoped values hang on the gap, and the coefficient above all on the assumption that electrons and holes have the same relaxation time. At 900 K they hold only for a perfect crystal, since a real one's defects can outnumber so few carriers. At 900 K the coefficient can be tens of μV/K off, since the sums count no state over 18 kT from the Fermi level. At 300 and 600 K the gap is too wide for the sums to give them.", "A null Seebeck coefficient at one doping is where the Fermi level would lie over 0.5 eV beyond the gap, which wasn't calculated.", "The remaining notes are on the crystal's structure and ground state.", "Another structure of this formula, one from Alexandria in space group R-3, lies 64 meV per atom below the crystal."]}, "run_times": {"this_property": ["r²SCAN+SOC single point with band energies, 3 runs (20 atoms, 48 k-points): from 30 s (bands at 29 k-points) to 58 s (bands at 106 k-points) on 16 vCPUs (AMD EPYC), summing to 2.1 min.", "BoltzTraP2, band interpolation and Boltzmann transport (20 atoms, 22 bands, 146 irreducible k-points): 6 s on 4 vCPUs (AMD EPYC).", "BoltzTraP2, band interpolation and search for valleys (20 atoms, 22 bands, 146 irreducible k-points): 3 s on 4 vCPUs (AMD EPYC).", "Together these used 34 vCPU-minutes."]}}